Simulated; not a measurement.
{"material": "amorphous Ba₀.₇La₀.₃O₁.₁₅ on GaN", "family": "amorphous insulators on GaN and silicon carbide", "design": {"channel": "GaN", "host": "Ba", "guest": "La", "share": 0.3, "nitrogen": 0}, "what": "one periodic stack of amorphous Ba₀.₇La₀.₃O₁.₁₅ and GaN(0001), with two interfaces", "formula": "Ba32Ga120La14H18N120O62", "method": "Quenched from the melt with the learned potential PET-MAD, and partly relaxed in r²SCAN with the channel's inner planes held. The barriers use this stack's line-up, HSE06 edges for the channel, and dielectric-dependent PBE0 edges for the vibrating glass. The channel is two mirrored halves, whose backs are capped with hydrogen and face each other across a gap.", "check_against_measurements": {"summary": "Barriers for holes were compared with 18 photoemission values from three groups, mostly of simple oxides on GaN. A change of insulator within one group's values was 0.63 eV off, against 1.03 eV for predicting no change, but among the metal oxides alone it was hardly better than predicting no change. Barriers for electrons failed the same check (1.6 eV off, no better than no change), and oxynitrides, the interface's own dipole and the other properties are unchecked.", "properties": {"barrier for holes": {"bar": "missed, with an error in a change of 0.63 eV, where 0.5 was allowed and predicting no change gives 1.03", "least_change_taken_as_resolved": "0.65 eV"}}, "failed": {"barrier for electrons": "an error in a change of 1.63 eV, against a bar of 0.50 and 1.60 for predicting no change"}}, "known_limit": "Against 12 measured cases on GaN and SiC, ten of this method's conduction edges were within about 0.8 eV, as often high as low. MgO's was about 3 eV too low, and that of an oxide of Al and Ti 1.5 eV too high. So a change in the barrier for electrons between insulators was no better than predicting none.", "caveats": ["By our own rule, a cell is partly crystallised if its cations' strongest Bragg peak is over half a perfect crystal's. Glassy ones have 0.15 to 0.4 of it, and some lie between.", "The hybrid's gaps of these glasses can miss those of real films by about 2 eV either way. Silica's is 9.9 eV against a measured 8.9 (Afanas'ev and Stesmans, 2000), and MgO's barriers on GaN are 2.3 eV for holes and 0.1 for electrons, against a measured 1.2 and 2.8 (Supardan and colleagues, 2019)."], "quench_ps": 13.8, "partly_crystallised": false, "strongest_bragg_peak_of_the_cations": 0.426, "barriers_ev": {"electrons": 1.478, "holes": -0.446}, "r2scan_gap_at_one_k_point_ev": 1.065, "largest_force_left_ev_angstrom": 0.29, "structure_from_learned_potential": {"lattice_angstrom": [[9.567, 5.524, 0.0], [-9.567, 5.524, 0.0], [0.0, 0.0, 54.956]], "sites_fractional": [["Ga", 0.0072, 0.5319, 0.5097], ["Ga", 0.1609, 0.8177, 0.5092], ["Ga", 0.9845, 0.9806, 0.5094], ["Ga", 0.1666, 0.3343, 0.5043], ["Ga", 0.3387, 0.6677, 0.513], ["Ga", 0.328, 0.1567, 0.5137], ["Ga", 0.5095, 0.5016, 0.5125], ["Ga", 0.6709, 0.8376, 0.501], ["Ga", 0.512, 0.005, 0.5132], ["Ga", 0.669, 0.3366, 0.5132], ["Ga", 0.8433, 0.6927, 0.5101], ["Ga", 0.846, 0.1783, 0.5128], ["N", 0.1823, 0.6683, 0.4964], ["N", 0.3349, 0.9932, 0.5012], ["N", 0.1578, 0.1595, 0.5008], ["N", 0.3398, 0.5, 0.5001], ["N", 0.5014, 0.8345, 0.499], ["N", 0.4959, 0.3267, 0.5006], ["N", 0.6692, 0.6689, 0.4972], ["N", 0.8366, 0.0093, 0.4977], ["N", 0.6761, 0.173, 0.5002], ["N", 0.8306, 0.5115, 0.5001], ["N", 0.0119, 0.8377, 0.4957], ["N", 0.0055, 0.3516, 0.4998], ["Ga", 0.1685, 0.6667, 0.4621], ["Ga", 0.3337, 0.999, 0.4645], ["Ga", 0.1668, 0.1639, 0.4632], ["Ga", 0.3368, 0.503, 0.4633], ["Ga", 0.4963, 0.8336, 0.4628], ["Ga", 0.4996, 0.3318, 0.4646], ["Ga", 0.6668, 0.6637, 0.4619], ["Ga", 0.8364, 0.0043, 0.4619], ["Ga", 0.6675, 0.1676, 0.4644], ["Ga", 0.8317, 0.5005, 0.4638], ["Ga", 0.0013, 0.833, 0.4615], ["Ga", 0.9986, 0.3358, 0.4631], ["N", 0.0, 0.5, 0.4516], ["N", 0.1667, 0.8333, 0.4516], ["N", 0.0, 0.0, 0.4516], ["N", 0.1667, 0.3333, 0.4516], ["N", 0.3333, 0.6667, 0.4516], ["N", 0.3333, 0.1667, 0.4516], ["N", 0.5, 0.5, 0.4516], ["N", 0.6667, 0.8333, 0.4516], ["N", 0.5, 0.0, 0.4516], ["N", 0.6667, 0.3333, 0.4516], ["N", 0.8333, 0.6667, 0.4516], ["N", 0.8333, 0.1667, 0.4516], ["Ga", 0.0, 0.5, 0.416], ["Ga", 0.1667, 0.8333, 0.416], ["Ga", 0.0, 0.0, 0.416], ["Ga", 0.1667, 0.3333, 0.416], ["Ga", 0.3333, 0.6667, 0.416], ["Ga", 0.3333, 0.1667, 0.416], ["Ga", 0.5, 0.5, 0.416], ["Ga", 0.6667, 0.8333, 0.416], ["Ga", 0.5, 0.0, 0.416], ["Ga", 0.6667, 0.3333, 0.416], ["Ga", 0.8333, 0.6667, 0.416], ["Ga", 0.8333, 0.1667, 0.416], ["N", 0.1667, 0.6667, 0.4044], ["N", 0.3333, 1.0, 0.4044], ["N", 0.1667, 0.1667, 0.4044], ["N", 0.3333, 0.5, 0.4044], ["N", 0.5, 0.8333, 0.4044], ["N", 0.5, 0.3333, 0.4044], ["N", 0.6667, 0.6667, 0.4044], ["N", 0.8333, 1.0, 0.4044], ["N", 0.6667, 0.1667, 0.4044], ["N", 0.8333, 0.5, 0.4044], ["N", 0.0, 0.8333, 0.4044], ["N", 1.0, 0.3333, 0.4044], ["Ga", 0.1667, 0.6667, 0.3688], ["Ga", 0.3333, 1.0, 0.3688], ["Ga", 0.1667, 0.1667, 0.3688], ["Ga", 0.3333, 0.5, 0.3688], ["Ga", 0.5, 0.8333, 0.3688], ["Ga", 0.5, 0.3333, 0.3688], ["Ga", 0.6667, 0.6667, 0.3688], ["Ga", 0.8333, 1.0, 0.3688], ["Ga", 0.6667, 0.1667, 0.3688], ["Ga", 0.8333, 0.5, 0.3688], ["Ga", 0.0, 0.8333, 0.3688], ["Ga", 1.0, 0.3333, 0.3688], ["N", 0.0, 0.5, 0.3571], ["N", 0.1667, 0.8333, 0.3571], ["N", 0.0, 0.0, 0.3571], ["N", 0.1667, 0.3333, 0.3571], ["N", 0.3333, 0.6667, 0.3571], ["N", 0.3333, 0.1667, 0.3571], ["N", 0.5, 0.5, 0.3571], ["N", 0.6667, 0.8333, 0.3571], ["N", 0.5, 0.0, 0.3571], ["N", 0.6667, 0.3333, 0.3571], ["N", 0.8333, 0.6667, 0.3571], ["N", 0.8333, 0.1667, 0.3571], ["Ga", 0.0, 0.5, 0.3215], ["Ga", 0.1667, 0.8333, 0.3215], ["Ga", 0.0, 0.0, 0.3215], ["Ga", 0.1667, 0.3333, 0.3215], ["Ga", 0.3333, 0.6667, 0.3215], ["Ga", 0.3333, 0.1667, 0.3215], ["Ga", 0.5, 0.5, 0.3215], ["Ga", 0.6667, 0.8333, 0.3215], ["Ga", 0.5, 0.0, 0.3215], ["Ga", 0.6667, 0.3333, 0.3215], ["Ga", 0.8333, 0.6667, 0.3215], ["Ga", 0.8333, 0.1667, 0.3215], ["N", 0.1667, 0.6667, 0.3099], ["N", 0.3333, 1.0, 0.3099], ["N", 0.1667, 0.1667, 0.3099], ["N", 0.3333, 0.5, 0.3099], ["N", 0.5, 0.8333, 0.3099], ["N", 0.5, 0.3333, 0.3099], ["N", 0.6667, 0.6667, 0.3099], ["N", 0.8333, 1.0, 0.3099], ["N", 0.6667, 0.1667, 0.3099], ["N", 0.8333, 0.5, 0.3099], ["N", 0.0, 0.8333, 0.3099], ["N", 1.0, 0.3333, 0.3099], ["H", 0.3333, 1.0, 0.2913], ["H", 0.1667, 0.1667, 0.2913], ["H", 0.3333, 0.5, 0.2913], ["H", 0.5, 0.8333, 0.2913], ["H", 0.6667, 0.6667, 0.2913], ["H", 0.6667, 0.1667, 0.2913], ["H", 0.8333, 0.5, 0.2913], ["H", 0.0, 0.8333, 0.2913], ["H", 1.0, 0.3333, 0.2913], ["Ga", 0.9745, 0.4787, 0.0004], ["Ga", 0.1629, 0.8284, 0.006], ["Ga", 0.0024, 0.0075, 0.9971], ["Ga", 0.1603, 0.3373, 0.999], ["Ga", 0.3294, 0.6681, 0.9977], ["Ga", 0.3432, 0.1644, 0.9971], ["Ga", 0.4974, 0.4948, 0.9975], ["Ga", 0.6603, 0.8282, 0.9985], ["Ga", 0.5123, 0.0021, 0.0], ["Ga", 0.6832, 0.3341, 0.0043], ["Ga", 0.8283, 0.6619, 0.9995], ["Ga", 0.8292, 0.1666, 0.0088], ["N", 0.1533, 0.6539, 0.0099], ["N", 0.3354, 0.9943, 0.0108], ["N", 0.1729, 0.1698, 0.0093], ["N", 0.3322, 0.5011, 0.0102], ["N", 0.4973, 0.8297, 0.0116], ["N", 0.507, 0.3313, 0.0103], ["N", 0.6626, 0.6631, 0.0109], ["N", 0.8317, 0.9974, 0.0108], ["N", 0.6631, 0.1632, 0.0159], ["N", 0.8346, 0.5098, 0.0149], ["N", 0.9975, 0.8367, 0.0102], ["N", 0.9981, 0.3318, 0.0143], ["Ga", 0.1657, 0.6631, 0.0472], ["Ga", 0.3358, 0.0018, 0.0473], ["Ga", 0.1679, 0.1674, 0.0458], ["Ga", 0.3341, 0.5006, 0.0462], ["Ga", 0.4999, 0.8325, 0.0468], ["Ga", 0.5002, 0.3339, 0.0466], ["Ga", 0.6653, 0.6652, 0.0465], ["Ga", 0.8329, 0.9965, 0.0475], ["Ga", 0.6645, 0.166, 0.0502], ["Ga", 0.8343, 0.5022, 0.049], ["Ga", 0.9974, 0.8335, 0.0473], ["Ga", 0.0025, 0.3353, 0.049], ["N", 0.0, 0.5, 0.0589], ["N", 0.1667, 0.8333, 0.0589], ["N", 0.0, 0.0, 0.0589], ["N", 0.1667, 0.3333, 0.0589], ["N", 0.3333, 0.6667, 0.0589], ["N", 0.3333, 0.1667, 0.0589], ["N", 0.5, 0.5, 0.0589], ["N", 0.6667, 0.8333, 0.0589], ["N", 0.5, 0.0, 0.0589], ["N", 0.6667, 0.3333, 0.0589], ["N", 0.8333, 0.6667, 0.0589], ["N", 0.8333, 0.1667, 0.0589], ["Ga", 0.0, 0.5, 0.0945], ["Ga", 0.1667, 0.8333, 0.0945], ["Ga", 0.0, 0.0, 0.0945], ["Ga", 0.1667, 0.3333, 0.0945], ["Ga", 0.3333, 0.6667, 0.0945], ["Ga", 0.3333, 0.1667, 0.0945], ["Ga", 0.5, 0.5, 0.0945], ["Ga", 0.6667, 0.8333, 0.0945], ["Ga", 0.5, 0.0, 0.0945], ["Ga", 0.6667, 0.3333, 0.0945], ["Ga", 0.8333, 0.6667, 0.0945], ["Ga", 0.8333, 0.1667, 0.0945], ["N", 0.1667, 0.6667, 0.1062], ["N", 0.3333, 1.0, 0.1062], ["N", 0.1667, 0.1667, 0.1062], ["N", 0.3333, 0.5, 0.1062], ["N", 0.5, 0.8333, 0.1062], ["N", 0.5, 0.3333, 0.1062], ["N", 0.6667, 0.6667, 0.1062], ["N", 0.8333, 1.0, 0.1062], ["N", 0.6667, 0.1667, 0.1062], ["N", 0.8333, 0.5, 0.1062], ["N", 0.0, 0.8333, 0.1062], ["N", 1.0, 0.3333, 0.1062], ["Ga", 0.1667, 0.6667, 0.1418], ["Ga", 0.3333, 1.0, 0.1418], ["Ga", 0.1667, 0.1667, 0.1418], ["Ga", 0.3333, 0.5, 0.1418], ["Ga", 0.5, 0.8333, 0.1418], ["Ga", 0.5, 0.3333, 0.1418], ["Ga", 0.6667, 0.6667, 0.1418], ["Ga", 0.8333, 1.0, 0.1418], ["Ga", 0.6667, 0.1667, 0.1418], ["Ga", 0.8333, 0.5, 0.1418], ["Ga", 0.0, 0.8333, 0.1418], ["Ga", 1.0, 0.3333, 0.1418], ["N", 0.0, 0.5, 0.1534], ["N", 0.1667, 0.8333, 0.1534], ["N", 0.0, 0.0, 0.1534], ["N", 0.1667, 0.3333, 0.1534], ["N", 0.3333, 0.6667, 0.1534], ["N", 0.3333, 0.1667, 0.1534], ["N", 0.5, 0.5, 0.1534], ["N", 0.6667, 0.8333, 0.1534], ["N", 0.5, 0.0, 0.1534], ["N", 0.6667, 0.3333, 0.1534], ["N", 0.8333, 0.6667, 0.1534], ["N", 0.8333, 0.1667, 0.1534], ["Ga", 0.0, 0.5, 0.189], ["Ga", 0.1667, 0.8333, 0.189], ["Ga", 0.0, 0.0, 0.189], ["Ga", 0.1667, 0.3333, 0.189], ["Ga", 0.3333, 0.6667, 0.189], ["Ga", 0.3333, 0.1667, 0.189], ["Ga", 0.5, 0.5, 0.189], ["Ga", 0.6667, 0.8333, 0.189], ["Ga", 0.5, 0.0, 0.189], ["Ga", 0.6667, 0.3333, 0.189], ["Ga", 0.8333, 0.6667, 0.189], ["Ga", 0.8333, 0.1667, 0.189], ["N", 0.1667, 0.6667, 0.2007], ["N", 0.3333, 1.0, 0.2007], ["N", 0.1667, 0.1667, 0.2007], ["N", 0.3333, 0.5, 0.2007], ["N", 0.5, 0.8333, 0.2007], ["N", 0.5, 0.3333, 0.2007], ["N", 0.6667, 0.6667, 0.2007], ["N", 0.8333, 1.0, 0.2007], ["N", 0.6667, 0.1667, 0.2007], ["N", 0.8333, 0.5, 0.2007], ["N", 0.0, 0.8333, 0.2007], ["N", 1.0, 0.3333, 0.2007], ["H", 0.3333, 1.0, 0.2192], ["H", 0.1667, 0.1667, 0.2192], ["H", 0.3333, 0.5, 0.2192], ["H", 0.5, 0.8333, 0.2192], ["H", 0.6667, 0.6667, 0.2192], ["H", 0.6667, 0.1667, 0.2192], ["H", 0.8333, 0.5, 0.2192], ["H", 0.0, 0.8333, 0.2192], ["H", 1.0, 0.3333, 0.2192], ["La", 0.7281, 0.1844, 0.5726], ["La", 0.7765, 0.9557, 0.8382], ["O", 0.8285, 0.0894, 0.8787], ["Ba", 0.1133, 0.447, 0.5647], ["O", 0.5424, 0.8763, 0.8576], ["O", 0.9226, 0.6245, 0.8088], ["O", 0.9652, 0.0802, 0.7067], ["O", 0.3297, 0.7047, 0.9653], ["O", 0.6851, 0.1698, 0.6715], ["O", 0.0158, 0.084, 0.8308], ["La", 0.202, 0.4832, 0.6694], ["Ba", 0.9724, 0.6581, 0.6904], ["O", 0.4547, 0.8956, 0.7487], ["O", 0.0473, 0.3994, 0.7956], ["Ba", 0.7719, 0.6793, 0.7821], ["O", 0.1575, 0.9094, 0.717], ["Ba", 0.2232, 0.2244, 0.6284], ["Ba", 0.8291, 0.5867, 0.5677], ["O", 0.7284, 0.9908, 0.5935], ["O", 0.8788, 0.3925, 0.9216], ["O", 0.2931, 0.123, 0.5462], ["O", 0.9118, 0.4273, 0.5878], ["Ba", 0.3729, 0.066, 0.7608], ["O", 0.243, 0.341, 0.5853], ["Ba", 0.064, 0.0833, 0.5673], ["Ba", 0.471, 0.3294, 0.5724], ["O", 0.1676, 0.5729, 0.7354], ["O", 0.4817, 0.4722, 0.964], ["O", 0.6615, 0.8114, 0.9653], ["Ba", 0.8657, 0.1696, 0.7782], ["O", 0.7374, 0.9075, 0.6564], ["O", 0.0445, 0.4502, 0.8738], ["Ba", 0.2461, 0.3226, 0.7955], ["O", 0.6727, 0.3079, 0.8529], ["O", 0.3569, 0.1451, 0.8057], ["Ba", 0.8304, 0.4031, 0.6312], ["O", 0.0928, 0.8883, 0.7731], ["O", 0.3135, 0.784, 0.8115], ["Ba", 0.6118, 0.6508, 0.6723], ["O", 0.8261, 0.6339, 0.9662], ["Ba", 0.3167, 0.6538, 0.8486], ["O", 0.4892, 0.7033, 0.7073], ["Ba", 0.1256, 0.2619, 0.8653], ["O", 0.4946, 0.523, 0.7779], ["La", 0.3156, 0.7637, 0.7152], ["La", 0.7774, 0.2675, 0.8856], ["Ba", 0.8288, 0.1724, 0.9495], ["O", 0.0981, 0.9767, 0.6038], ["O", 0.39, 0.5115, 0.6464], ["Ba", 0.5149, 0.7844, 0.7864], ["O", 0.3345, 0.4391, 0.8413], ["O", 0.5886, 0.0502, 0.9698], ["Ba", 0.2175, 0.2368, 0.9447], ["O", 0.7094, 0.5156, 0.7038], ["O", 0.1062, 0.34, 0.9678], ["Ba", 0.1227, 0.6518, 0.7787], ["O", 0.0512, 0.6789, 0.5354], ["O", 0.9894, 0.0097, 0.9634], ["O", 0.9126, 0.1947, 0.544], ["O", 0.2414, 0.3579, 0.7004], ["Ba", 0.8422, 0.8395, 0.6204], ["Ba", 0.3901, 0.9509, 0.9427], ["Ba", 0.4983, 0.0633, 0.8309], ["La", 0.0496, 0.3323, 0.7256], ["La", 0.8761, 0.1336, 0.6711], ["O", 0.6086, 0.21, 0.6044], ["O", 0.451, 0.2227, 0.7202], ["O", 0.9666, 0.3908, 0.6906], ["La", 0.685, 0.2943, 0.7056], ["O", 0.1198, 0.2032, 0.7545], ["Ba", 0.919, 0.4355, 0.8299], ["O", 0.8177, 0.3537, 0.9786], ["Ba", 0.5634, 0.4716, 0.8308], ["O", 0.7915, 0.8969, 0.7585], ["Ba", 0.6304, 0.8002, 0.5594], ["O", 0.7967, 0.225, 0.7352], ["O", 0.0444, 0.2852, 0.6453], ["Ba", 0.6598, 0.3837, 0.9472], ["O", 0.6897, 0.7405, 0.8206], ["La", 0.5998, 0.8993, 0.8961], ["O", 0.3675, 0.1517, 0.9645], ["O", 0.8787, 0.8429, 0.535], ["Ba", 0.4139, 0.6016, 0.6051], ["Ba", 0.5716, 0.9919, 0.6298], ["O", 0.6874, 0.3433, 0.5461], ["O", 0.6889, 0.0447, 0.8101], ["Ba", 0.3056, 0.8785, 0.5673], ["Ba", 0.1781, 0.8412, 0.6365], ["O", 0.336, 0.6732, 0.5461], ["La", 0.1191, 0.5328, 0.9125], ["O", 0.2421, 0.4283, 0.9153], ["O", 0.2461, 0.0699, 0.6603], ["La", 0.8285, 0.8048, 0.9436], ["O", 0.613, 0.0995, 0.9138], ["O", 0.3612, 0.7455, 0.9107], ["O", 0.6544, 0.7376, 0.9156], ["O", 0.219, 0.7, 0.6752], ["Ba", 0.1156, 0.9268, 0.8165], ["Ba", 0.6811, 0.9489, 0.7235], ["La", 0.24, 0.1284, 0.6972], ["O", 0.35, 0.8027, 0.6073], ["O", 0.9128, 0.6604, 0.6458], ["O", 0.5431, 0.0008, 0.5458], ["La", 0.0155, 0.9744, 0.7429], ["Ba", 0.4667, 0.4751, 0.7304], ["O", 0.6614, 0.6495, 0.5937], ["La", 0.4436, 0.627, 0.9398], ["O", 0.5599, 0.5382, 0.5439]]}, "structure_after_r2scan": {"lattice_angstrom": [[9.567, 5.524, 0.0], [-9.567, 5.524, 0.0], [0.0, 0.0, 54.956]], "sites_fractional": [["Ga", 0.0051, 0.5311, 0.5099], ["Ga", 0.1582, 0.8186, 0.5097], ["Ga", 0.9831, 0.9862, 0.5086], ["Ga", 0.1648, 0.3361, 0.505], ["Ga", 0.337, 0.6683, 0.513], ["Ga", 0.3238, 0.1553, 0.5131], ["Ga", 0.5076, 0.5029, 0.5121], ["Ga", 0.6851, 0.8375, 0.5065], ["Ga", 0.5099, 0.0022, 0.5137], ["Ga", 0.6661, 0.3358, 0.513], ["Ga", 0.8396, 0.6877, 0.5095], ["Ga", 0.8433, 0.1808, 0.513], ["N", 0.1799, 0.67, 0.4966], ["N", 0.3334, 0.9921, 0.501], ["N", 0.157, 0.1621, 0.5], ["N", 0.3374, 0.5005, 0.4998], ["N", 0.5099, 0.8335, 0.5005], ["N", 0.4929, 0.3264, 0.5005], ["N", 0.6673, 0.6652, 0.4965], ["N", 0.8366, 0.0153, 0.4972], ["N", 0.6724, 0.1721, 0.5002], ["N", 0.8291, 0.5089, 0.4995], ["N", 0.0091, 0.8394, 0.4963], ["N", 0.004, 0.3524, 0.4996], ["Ga", 0.1686, 0.6669, 0.4624], ["Ga", 0.3338, 0.9985, 0.4647], ["Ga", 0.1663, 0.1647, 0.4634], ["Ga", 0.3364, 0.5027, 0.4636], ["Ga", 0.5, 0.8337, 0.4643], ["Ga", 0.4993, 0.3321, 0.4647], ["Ga", 0.6663, 0.6653, 0.4621], ["Ga", 0.8338, 0.003, 0.4623], ["Ga", 0.6672, 0.1673, 0.4647], ["Ga", 0.8314, 0.5003, 0.4638], ["Ga", 0.0012, 0.8333, 0.4619], ["Ga", 0.9982, 0.3357, 0.4634], ["N", 0.0, 0.5, 0.4516], ["N", 0.1667, 0.8333, 0.4516], ["N", 0.0, 0.0, 0.4516], ["N", 0.1667, 0.3333, 0.4516], ["N", 0.3333, 0.6667, 0.4516], ["N", 0.3333, 0.1667, 0.4516], ["N", 0.5, 0.5, 0.4516], ["N", 0.6667, 0.8333, 0.4516], ["N", 0.5, 0.0, 0.4516], ["N", 0.6667, 0.3333, 0.4516], ["N", 0.8333, 0.6667, 0.4516], ["N", 0.8333, 0.1667, 0.4516], ["Ga", 0.0, 0.5, 0.416], ["Ga", 0.1667, 0.8333, 0.416], ["Ga", 0.0, 0.0, 0.416], ["Ga", 0.1667, 0.3333, 0.416], ["Ga", 0.3333, 0.6667, 0.416], ["Ga", 0.3333, 0.1667, 0.416], ["Ga", 0.5, 0.5, 0.416], ["Ga", 0.6667, 0.8333, 0.416], ["Ga", 0.5, 0.0, 0.416], ["Ga", 0.6667, 0.3333, 0.416], ["Ga", 0.8333, 0.6667, 0.416], ["Ga", 0.8333, 0.1667, 0.416], ["N", 0.1667, 0.6667, 0.4044], ["N", 0.3333, 1.0, 0.4044], ["N", 0.1667, 0.1667, 0.4044], ["N", 0.3333, 0.5, 0.4044], ["N", 0.5, 0.8333, 0.4044], ["N", 0.5, 0.3333, 0.4044], ["N", 0.6667, 0.6667, 0.4044], ["N", 0.8333, 1.0, 0.4044], ["N", 0.6667, 0.1667, 0.4044], ["N", 0.8333, 0.5, 0.4044], ["N", 0.0, 0.8333, 0.4044], ["N", 1.0, 0.3333, 0.4044], ["Ga", 0.1667, 0.6667, 0.3688], ["Ga", 0.3333, 1.0, 0.3688], ["Ga", 0.1667, 0.1667, 0.3688], ["Ga", 0.3333, 0.5, 0.3688], ["Ga", 0.5, 0.8333, 0.3688], ["Ga", 0.5, 0.3333, 0.3688], ["Ga", 0.6667, 0.6667, 0.3688], ["Ga", 0.8333, 1.0, 0.3688], ["Ga", 0.6667, 0.1667, 0.3688], ["Ga", 0.8333, 0.5, 0.3688], ["Ga", 0.0, 0.8333, 0.3688], ["Ga", 1.0, 0.3333, 0.3688], ["N", 0.0, 0.5, 0.3571], ["N", 0.1667, 0.8333, 0.3571], ["N", 0.0, 0.0, 0.3571], ["N", 0.1667, 0.3333, 0.3571], ["N", 0.3333, 0.6667, 0.3571], ["N", 0.3333, 0.1667, 0.3571], ["N", 0.5, 0.5, 0.3571], ["N", 0.6667, 0.8333, 0.3571], ["N", 0.5, 0.0, 0.3571], ["N", 0.6667, 0.3333, 0.3571], ["N", 0.8333, 0.6667, 0.3571], ["N", 0.8333, 0.1667, 0.3571], ["Ga", 0.0, 0.5, 0.3215], ["Ga", 0.1667, 0.8333, 0.3215], ["Ga", 0.0, 0.0, 0.3215], ["Ga", 0.1667, 0.3333, 0.3215], ["Ga", 0.3333, 0.6667, 0.3215], ["Ga", 0.3333, 0.1667, 0.3215], ["Ga", 0.5, 0.5, 0.3215], ["Ga", 0.6667, 0.8333, 0.3215], ["Ga", 0.5, 0.0, 0.3215], ["Ga", 0.6667, 0.3333, 0.3215], ["Ga", 0.8333, 0.6667, 0.3215], ["Ga", 0.8333, 0.1667, 0.3215], ["N", 0.1667, 0.6667, 0.3099], ["N", 0.3333, 1.0, 0.3099], ["N", 0.1667, 0.1667, 0.3099], ["N", 0.3333, 0.5, 0.3099], ["N", 0.5, 0.8333, 0.3099], ["N", 0.5, 0.3333, 0.3099], ["N", 0.6667, 0.6667, 0.3099], ["N", 0.8333, 1.0, 0.3099], ["N", 0.6667, 0.1667, 0.3099], ["N", 0.8333, 0.5, 0.3099], ["N", 0.0, 0.8333, 0.3099], ["N", 1.0, 0.3333, 0.3099], ["H", 0.3333, 1.0, 0.2913], ["H", 0.1667, 0.1667, 0.2913], ["H", 0.3333, 0.5, 0.2913], ["H", 0.5, 0.8333, 0.2913], ["H", 0.6667, 0.6667, 0.2913], ["H", 0.6667, 0.1667, 0.2913], ["H", 0.8333, 0.5, 0.2913], ["H", 0.0, 0.8333, 0.2913], ["H", 1.0, 0.3333, 0.2913], ["Ga", 0.9824, 0.4819, 0.0009], ["Ga", 0.1632, 0.8305, 0.006], ["Ga", 0.9974, 0.0046, 0.9967], ["Ga", 0.1698, 0.3393, 0.9983], ["Ga", 0.3325, 0.6709, 0.9984], ["Ga", 0.3392, 0.1662, 0.9965], ["Ga", 0.505, 0.5028, 0.9971], ["Ga", 0.6636, 0.8373, 0.9993], ["Ga", 0.5089, 0.0043, 0.9999], ["Ga", 0.6823, 0.3308, 0.0046], ["Ga", 0.8311, 0.6615, 0.9996], ["Ga", 0.8336, 0.1837, 0.004], ["N", 0.1562, 0.6578, 0.0107], ["N", 0.3342, 0.9978, 0.0108], ["N", 0.1704, 0.1673, 0.0093], ["N", 0.3387, 0.5047, 0.0103], ["N", 0.4978, 0.8341, 0.012], ["N", 0.5078, 0.3335, 0.0097], ["N", 0.6686, 0.6705, 0.0109], ["N", 0.8339, 0.009, 0.0103], ["N", 0.6626, 0.1615, 0.016], ["N", 0.8356, 0.5061, 0.0143], ["N", 0.997, 0.8362, 0.0105], ["N", 0.0087, 0.3364, 0.0139], ["Ga", 0.1658, 0.6634, 0.0473], ["Ga", 0.336, 0.0024, 0.0471], ["Ga", 0.1671, 0.1669, 0.0456], ["Ga", 0.3343, 0.5006, 0.046], ["Ga", 0.5, 0.8334, 0.0469], ["Ga", 0.5001, 0.3338, 0.0462], ["Ga", 0.6658, 0.6664, 0.0464], ["Ga", 0.8333, 0.0005, 0.0465], ["Ga", 0.6657, 0.1653, 0.0498], ["Ga", 0.8344, 0.5019, 0.0487], ["Ga", 0.9973, 0.834, 0.0471], ["Ga", 0.0022, 0.334, 0.0484], ["N", 0.0, 0.5, 0.0589], ["N", 0.1667, 0.8333, 0.0589], ["N", 0.0, 0.0, 0.0589], ["N", 0.1667, 0.3333, 0.0589], ["N", 0.3333, 0.6667, 0.0589], ["N", 0.3333, 0.1667, 0.0589], ["N", 0.5, 0.5, 0.0589], ["N", 0.6667, 0.8333, 0.0589], ["N", 0.5, 0.0, 0.0589], ["N", 0.6667, 0.3333, 0.0589], ["N", 0.8333, 0.6667, 0.0589], ["N", 0.8333, 0.1667, 0.0589], ["Ga", 0.0, 0.5, 0.0945], ["Ga", 0.1667, 0.8333, 0.0945], ["Ga", 0.0, 0.0, 0.0945], ["Ga", 0.1667, 0.3333, 0.0945], ["Ga", 0.3333, 0.6667, 0.0945], ["Ga", 0.3333, 0.1667, 0.0945], ["Ga", 0.5, 0.5, 0.0945], ["Ga", 0.6667, 0.8333, 0.0945], ["Ga", 0.5, 0.0, 0.0945], ["Ga", 0.6667, 0.3333, 0.0945], ["Ga", 0.8333, 0.6667, 0.0945], ["Ga", 0.8333, 0.1667, 0.0945], ["N", 0.1667, 0.6667, 0.1062], ["N", 0.3333, 1.0, 0.1062], ["N", 0.1667, 0.1667, 0.1062], ["N", 0.3333, 0.5, 0.1062], ["N", 0.5, 0.8333, 0.1062], ["N", 0.5, 0.3333, 0.1062], ["N", 0.6667, 0.6667, 0.1062], ["N", 0.8333, 1.0, 0.1062], ["N", 0.6667, 0.1667, 0.1062], ["N", 0.8333, 0.5, 0.1062], ["N", 0.0, 0.8333, 0.1062], ["N", 1.0, 0.3333, 0.1062], ["Ga", 0.1667, 0.6667, 0.1418], ["Ga", 0.3333, 1.0, 0.1418], ["Ga", 0.1667, 0.1667, 0.1418], ["Ga", 0.3333, 0.5, 0.1418], ["Ga", 0.5, 0.8333, 0.1418], ["Ga", 0.5, 0.3333, 0.1418], ["Ga", 0.6667, 0.6667, 0.1418], ["Ga", 0.8333, 1.0, 0.1418], ["Ga", 0.6667, 0.1667, 0.1418], ["Ga", 0.8333, 0.5, 0.1418], ["Ga", 0.0, 0.8333, 0.1418], ["Ga", 1.0, 0.3333, 0.1418], ["N", 0.0, 0.5, 0.1534], ["N", 0.1667, 0.8333, 0.1534], ["N", 0.0, 0.0, 0.1534], ["N", 0.1667, 0.3333, 0.1534], ["N", 0.3333, 0.6667, 0.1534], ["N", 0.3333, 0.1667, 0.1534], ["N", 0.5, 0.5, 0.1534], ["N", 0.6667, 0.8333, 0.1534], ["N", 0.5, 0.0, 0.1534], ["N", 0.6667, 0.3333, 0.1534], ["N", 0.8333, 0.6667, 0.1534], ["N", 0.8333, 0.1667, 0.1534], ["Ga", 0.0, 0.5, 0.189], ["Ga", 0.1667, 0.8333, 0.189], ["Ga", 0.0, 0.0, 0.189], ["Ga", 0.1667, 0.3333, 0.189], ["Ga", 0.3333, 0.6667, 0.189], ["Ga", 0.3333, 0.1667, 0.189], ["Ga", 0.5, 0.5, 0.189], ["Ga", 0.6667, 0.8333, 0.189], ["Ga", 0.5, 0.0, 0.189], ["Ga", 0.6667, 0.3333, 0.189], ["Ga", 0.8333, 0.6667, 0.189], ["Ga", 0.8333, 0.1667, 0.189], ["N", 0.1667, 0.6667, 0.2007], ["N", 0.3333, 1.0, 0.2007], ["N", 0.1667, 0.1667, 0.2007], ["N", 0.3333, 0.5, 0.2007], ["N", 0.5, 0.8333, 0.2007], ["N", 0.5, 0.3333, 0.2007], ["N", 0.6667, 0.6667, 0.2007], ["N", 0.8333, 1.0, 0.2007], ["N", 0.6667, 0.1667, 0.2007], ["N", 0.8333, 0.5, 0.2007], ["N", 0.0, 0.8333, 0.2007], ["N", 1.0, 0.3333, 0.2007], ["H", 0.3333, 1.0, 0.2192], ["H", 0.1667, 0.1667, 0.2192], ["H", 0.3333, 0.5, 0.2192], ["H", 0.5, 0.8333, 0.2192], ["H", 0.6667, 0.6667, 0.2192], ["H", 0.6667, 0.1667, 0.2192], ["H", 0.8333, 0.5, 0.2192], ["H", 0.0, 0.8333, 0.2192], ["H", 1.0, 0.3333, 0.2192], ["La", 0.7129, 0.1843, 0.5734], ["La", 0.7303, 0.9051, 0.8361], ["O", 0.7813, 0.044, 0.8788], ["Ba", 0.105, 0.4607, 0.5696], ["O", 0.495, 0.8289, 0.856], ["O", 0.8804, 0.5715, 0.8065], ["O", 0.9329, 0.039, 0.7035], ["O", 0.3235, 0.7041, 0.9664], ["O", 0.672, 0.1729, 0.6644], ["O", 0.9721, 0.0277, 0.8311], ["La", 0.2066, 0.4435, 0.6705], ["Ba", 0.9501, 0.5968, 0.6923], ["O", 0.4252, 0.8567, 0.7446], ["O", 0.9992, 0.3493, 0.7909], ["Ba", 0.7362, 0.6334, 0.7798], ["O", 0.1214, 0.8709, 0.7154], ["Ba", 0.2492, 0.1919, 0.6271], ["Ba", 0.8142, 0.5902, 0.5686], ["O", 0.717, 0.9943, 0.5943], ["O", 0.8393, 0.3579, 0.9196], ["O", 0.2738, 0.1178, 0.5449], ["O", 0.8802, 0.4211, 0.5903], ["Ba", 0.3165, 0.0062, 0.7563], ["O", 0.2296, 0.3336, 0.5853], ["Ba", 0.0476, 0.0855, 0.5687], ["Ba", 0.4561, 0.3244, 0.5703], ["O", 0.1196, 0.5376, 0.7312], ["O", 0.5094, 0.4977, 0.9637], ["O", 0.6577, 0.8381, 0.9662], ["Ba", 0.8107, 0.1174, 0.7731], ["O", 0.6992, 0.8864, 0.6555], ["O", 0.0008, 0.4059, 0.8705], ["Ba", 0.1962, 0.2672, 0.7924], ["O", 0.6264, 0.2549, 0.851], ["O", 0.3092, 0.0925, 0.8017], ["Ba", 0.7569, 0.3866, 0.6316], ["O", 0.0302, 0.8263, 0.7708], ["O", 0.2746, 0.7461, 0.8081], ["Ba", 0.6209, 0.6235, 0.6705], ["O", 0.8243, 0.622, 0.9669], ["Ba", 0.2734, 0.6075, 0.8434], ["O", 0.445, 0.646, 0.7031], ["Ba", 0.0829, 0.2142, 0.8628], ["O", 0.4533, 0.4725, 0.7775], ["La", 0.2875, 0.7228, 0.7117], ["La", 0.734, 0.2259, 0.8833], ["Ba", 0.7813, 0.1262, 0.9455], ["O", 0.0855, 0.9384, 0.5987], ["O", 0.3964, 0.4576, 0.6475], ["Ba", 0.4803, 0.7389, 0.7816], ["O", 0.2813, 0.3863, 0.8378], ["O", 0.5653, 0.0623, 0.969], ["Ba", 0.1767, 0.1928, 0.9411], ["O", 0.6805, 0.4705, 0.7039], ["O", 0.145, 0.3511, 0.9661], ["Ba", 0.0802, 0.6028, 0.7754], ["O", 0.0357, 0.6789, 0.5347], ["O", 0.9706, 0.9859, 0.9632], ["O", 0.9053, 0.2028, 0.5444], ["O", 0.2156, 0.3125, 0.7032], ["Ba", 0.8326, 0.8441, 0.6206], ["Ba", 0.359, 0.9263, 0.9427], ["Ba", 0.4522, 0.012, 0.8267], ["La", 0.0175, 0.2896, 0.7246], ["La", 0.865, 0.1203, 0.6681], ["O", 0.5531, 0.189, 0.6004], ["O", 0.409, 0.1746, 0.7175], ["O", 0.9647, 0.3491, 0.687], ["La", 0.6347, 0.2444, 0.7027], ["O", 0.0502, 0.1385, 0.7545], ["Ba", 0.8688, 0.3763, 0.8257], ["O", 0.8255, 0.3268, 0.9803], ["Ba", 0.5114, 0.4208, 0.8251], ["O", 0.7332, 0.8387, 0.7539], ["Ba", 0.5909, 0.7908, 0.5629], ["O", 0.7558, 0.1747, 0.7288], ["O", 0.0692, 0.2333, 0.6473], ["Ba", 0.6373, 0.3556, 0.9483], ["O", 0.6467, 0.6946, 0.8182], ["La", 0.552, 0.8568, 0.8945], ["O", 0.3505, 0.1545, 0.9635], ["O", 0.8411, 0.843, 0.5319], ["Ba", 0.4005, 0.5745, 0.6096], ["Ba", 0.5424, 0.9722, 0.6301], ["O", 0.6822, 0.3466, 0.5457], ["O", 0.6486, 0.9951, 0.8076], ["Ba", 0.2887, 0.8879, 0.5702], ["Ba", 0.1384, 0.784, 0.6362], ["O", 0.3164, 0.6669, 0.5456], ["La", 0.0799, 0.4945, 0.9077], ["O", 0.2069, 0.3936, 0.9127], ["O", 0.2356, 0.0187, 0.6578], ["La", 0.78, 0.7703, 0.9453], ["O", 0.5733, 0.0604, 0.9134], ["O", 0.3128, 0.7101, 0.9118], ["O", 0.6045, 0.7055, 0.9173], ["O", 0.1928, 0.654, 0.6717], ["Ba", 0.0733, 0.8735, 0.8138], ["Ba", 0.6466, 0.9038, 0.7165], ["La", 0.1981, 0.0806, 0.6938], ["O", 0.3251, 0.765, 0.6055], ["O", 0.8626, 0.6363, 0.6491], ["O", 0.5321, 0.0004, 0.5463], ["La", 0.9626, 0.92, 0.7399], ["Ba", 0.4432, 0.4341, 0.7284], ["O", 0.6487, 0.6468, 0.5954], ["La", 0.3869, 0.5825, 0.9398], ["O", 0.5546, 0.544, 0.5435]]}, "definitions": "The barrier for holes is the channel's valence edge less the insulator's, and that for electrons is the insulator's conduction edge less the channel's. By our own rule, the glass's valence edge passes over one filled level for every 20 anions, which in oxides usually puts it 0.2 to 0.7 eV under the highest, and with nitrogen can put it further. Its conduction edge passes over up to as many empty levels that are spread over fewer than ten atoms.", "run_times": ["r²SCAN and HSE06 on the channel's crystal (4 atoms): 11 s on 16 vCPUs (Intel Xeon).", "melt, quench and vibrations of the glass with PET-MAD, 6 runs (86 atoms): 1,152 to 1,899 s each on 4 vCPUs (AMD EPYC).", "r²SCAN relaxation of the glass in the DFT code, 6 runs (86 atoms): 140 to 1,143 s each on 16 vCPUs (AMD EPYC, Intel Xeon).", "levels of the glass in the DFT code, once with HSE06 and twice with dielectric-dependent PBE0, 6 runs (86 atoms): 268 to 925 s each on 16 vCPUs (AMD EPYC, Intel Xeon).", "melt and quench of the insulator on the channel with PET-MAD, 10 runs (276 atoms): 622 to 3,044 s each on 16 vCPUs (AMD EPYC, Intel Xeon).", "r²SCAN relaxation of the stack in the DFT code, 10 runs (366 atoms): 561 to 1,652 s each on 16 vCPUs (AMD EPYC, Intel Xeon)."]}